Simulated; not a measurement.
{"formula": "Nb2Pd3Se8", "space_group": "Pbam", "property": "self-trapping of a carrier as a small polaron", "of": {"carrier": "electron"}, "method": {"name": "r²SCAN supercell at one k-point, searched from several distortions in PBEsol, with the carrier's self-interaction avoided by taking its energy from an orbital of the distorted, neutral cell and its forces from a run with a twentieth of it", "program": "VASP 6.6.1, with our DFT code for the permittivities", "known_error": "In 34 cases in oxides and halides, of which only three were free holes, it agreed with measurement on whether a carrier traps itself."}, "notes": ["A starting distortion around a single atom was calculated for Pd and Nb, and for no other element.", "Only a few of the crystal's bonds and sites were distorted, so a trap elsewhere isn't ruled out."], "structure": {"cell": {"a": 11.029, "b": 15.384, "c": 3.592}, "sites": [["Pd", "2a", 0, 0, 0], ["Pd", "4g", 0.1398, 0.2776, 0], ["Nb", "4h", 0.2, 0.8776, 0.5], ["Se", "4g", 0.0316, 0.8427, 0], ["Se", "4g", 0.2227, 0.0011, 0], ["Se", "4h", 0.0672, 0.3756, 0.5], ["Se", "4h", 0.2341, 0.7131, 0.5]], "relaxed_in": "r²SCAN", "starting_structure": "a calculated one from the Materials Project"}, "values": {"trapping_energy_eV": 0.0}, "ground_state": {"method": "r²SCAN", "program": "our DFT code", "energy_above_hull_meV_per_atom": 0, "magnetic_order": "none"}, "notes_on_the_results": {"notes": ["The supercell has 78 atoms, and its images lie 10.8 Å apart. In that cell, at one mean-value k-point, away from Γ, VASP relaxed four starting distortions with PBEsol, in which none bound the electron, and then the likeliest of them with r²SCAN. In r²SCAN, at that k-point, the undistorted cell's lowest empty orbital is 44% on Pd, 34% on Se and 22% on Nb, counting only what lies within spheres about the atoms, which would miss much of it if it is s-like.", "No self-trapped electron was found. From the likeliest starting structure it spread too far to count as localised in both functionals, even when the forces that it exerts on the atoms were artificially increased. So the trapping energy is given as 0. A large polaron, wider than the cell, isn't ruled out.", "The remaining notes are on the crystal's structure and ground state.", "At its size, the gap in r²SCAN is typically 20 to 40% too narrow, by our tests, and can be under half the real one."]}, "run_times": {"this_property": ["Our DFT code, r²SCAN single point (26 atoms, 20 k-points): 37 s on 4 vCPUs (Intel Xeon).", "Our DFT code, r²SCAN DFPT Γ-point phonons, permittivity and Born charges with their ground state (26 atoms, 72 k-points, further k-points of its own for the field's response): 11 min on 16 vCPUs (Intel Xeon).", "pydefect, finite-size charge corrections: 2 s on 4 vCPUs (AMD EPYC)."]}}